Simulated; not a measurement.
{"material": "monolayer GaTe on Ag(111)", "family": "contacts to monolayer semiconductors", "design": {"channel": "GaTe", "contact": "Ag", "face": null}, "system": "monolayer GaTe on Ag(111)", "channel": "GaTe", "contact": "Ag", "contact_structure": "fcc", "contact_face": "(111)", "method": "One unstrained sheet on a slab of the contact, relaxed in r²SCAN+rVV10 by our DFT code, with 0.1 eV of Gaussian smearing, from a structure that the learned potential PET-MAD had chosen and relaxed. The Fermi level and the electrostatic potential are from r²SCAN+rVV10 single points in our DFT code. The work of separation is from r²SCAN+rVV10 single points on the whole and its two parts, in our DFT code. The free sheet's HSE06 band edges, from our DFT code, with corrections for spin–orbit coupling and the k-mesh from r²SCAN+rVV10 in VASP 6.6.1 (our patched build), are placed by the electrostatic potential at the sheet's innermost atoms. The values are the cells' weighted mean. The sheet can shift the work function even of this contact's underside, so that is taken from a single point on each bare slab, with the contact's atoms left in place, in r²SCAN+rVV10 in our DFT code. The change in the vacuum level is counted from that bare underside too, so it includes any change that the sheet makes by moving the contact's top atoms.", "check_against_measurements": {"summary": "Against published spectra of 18 monolayers on clean conductors (such as those of Bruix et al.), hole barriers were 0.20 eV off (root mean square, and 0.64 at worst), and the change from one channel to another 0.13 eV off, while three monolayer transistors' electron barriers (Xing et al. and Liu et al.) were 0.16 to 0.63 eV under the calculated ones. The change from one contact to another is much less sure: in those spectra it was 0.23 eV off, no better than predicting no change (0.20), and in devices, mostly of thicker flakes that were calculated as one sheet, it was 0.34 eV off against 0.42, a gain that rests on one laboratory's series, with only 5 of 14 large calculated changes measured at half their size or more. One more measured contact gave no result, as its relaxation didn't settle. A later comparison, with one spectrum each of MoSSe, WSSe, PtTe₂, phosphorene, arsenene and PbI₂ (such as that of Sakano et al.), was worse: their hole barriers were 0.38 eV off (0.73 for phosphorene), and a change of channel 0.41 eV, against 0.73 for predicting none. Beyond those, only the dichalcogenides of Mo and W, PtSe₂, InSe and GaSe were compared. The other properties, the metallic compounds and most of the other contacts weren't.", "properties": {"electron barrier": {"bar": "missed, with an error of 0.23 eV in a change of contact in spectra, against 0.20 for predicting no change, though it met the bar in devices and, over all the spectra, for a change of channel", "least_change_taken_as_resolved": "0.45 eV"}, "hole barrier": {"bar": "missed, with an error of 0.23 eV in a change of contact in spectra, against 0.20 for predicting no change, though it met the bar in devices and, over all the spectra, for a change of channel", "least_change_taken_as_resolved": "0.45 eV"}}, "failed": {"a barrier's change between two contacts, against spectra": "an error in a change of 0.23 eV, against a bar of 0.40 and 0.20 for predicting no change, though it beat that against devices"}}, "limits": "This is an ideal, clean and static contact to an undoped sheet, unlike a metal that is evaporated straight onto one. The free sheet's edges are moved rigidly, which leaves out the contact's screening of the gap and the mixing of their states. Barriers read from transistors can be far lower. Only pure Fe, Co and Ni have spin, and no charge density wave is looked for, though a contact's free top layer can relax into one. A thin slab's work function and the change in its vacuum level swing with its thickness, and the sheet can settle differently on each slab. Here the two slabs' changes are 0.02 eV apart (0.4% of the work function).", "caution": "Some of these results are doubtful; see the notes after them.", "definitions": "The electron barrier is the sheet's conduction edge less the Fermi level, and the hole barrier the Fermi level less its valence edge. The spacing is between the two facing planes of atoms. The work of separation parts the two without letting either relax.", "free_sheet": {"structure": "GaSe type", "lattice_A": [4.064, 4.064], "ionisation_energy_eV": 5.626, "electron_affinity_eV": 3.504}, "values": {"electron_barrier_eV": 0.449, "hole_barrier_eV": 1.673, "work_function_of_slab_underside_eV": 4.397, "vacuum_level_change_on_adding_sheet_eV": -0.414, "rigid_work_of_separation_J_per_m2": 0.631, "spacing_between_outer_planes_A": 2.751}, "cells": [{"contact_thickness": "4 planes", "contact_strains": [0.0346, 0.0346], "area_A2": 100.12, "weight": 0.5, "values": {"electron_barrier_eV": 0.432, "hole_barrier_eV": 1.691, "work_function_of_slab_underside_eV": 4.401, "vacuum_level_change_on_adding_sheet_eV": -0.423, "rigid_work_of_separation_J_per_m2": 0.64, "spacing_between_outer_planes_A": 2.735}, "largest_force_eV_per_A": 0.014, "structure_from_learned_potential": {"cell_A": [[-2.032, 10.558, 0.0], [-8.128, -7.039, 0.0], [0.0, 0.0, 28.743]], "symbols": ["Ga", "Ga", "Te", "Te", "Ga", "Ga", "Te", "Te", "Ga", "Ga", "Te", "Te", "Ga", "Ga", "Te", "Te", "Ga", "Ga", "Te", "Te", "Ga", "Ga", "Te", "Te", "Ga", "Ga", "Te", "Te", "Ag", "Ag", "Ag", "Ag", "Ag", "Ag", "Ag", "Ag", "Ag", "Ag", "Ag", "Ag", "Ag", "Ag", "Ag", "Ag", "Ag", "Ag", "Ag", "Ag", "Ag", "Ag", "Ag", "Ag", "Ag", "Ag", "Ag", "Ag", "Ag", "Ag", "Ag", "Ag", "Ag", "Ag", "Ag", "Ag", "Ag", "Ag", "Ag", "Ag", "Ag", "Ag", "Ag", "Ag", "Ag", "Ag", "Ag", "Ag", "Ag", "Ag", "Ag", "Ag"], "positions_A": [[-16.105, 0.113, 20.472], [-16.115, 0.118, 18.033], [-16.101, 2.458, 21.739], [-16.099, 2.45, 16.69], [-18.13, 3.631, 20.467], [-18.12, 3.623, 18.025], [-18.137, 5.973, 21.742], [-18.126, 5.975, 16.722], [-14.067, 3.625, 20.47], [-14.076, 3.606, 18.031], [-14.066, 5.973, 21.738], [-14.068, 5.975, 16.763], [-16.104, 7.146, 20.482], [-16.106, 7.137, 18.055], [-16.101, 9.497, 21.739], [-16.097, 9.485, 16.768], [-10.005, 3.63, 20.466], [-10.006, 3.629, 18.024], [-10.002, 5.972, 21.743], [-10.004, 5.973, 16.709], [-12.03, 7.148, 20.478], [-12.027, 7.148, 18.044], [-12.034, 9.496, 21.739], [-12.043, 9.489, 16.742], [-14.067, 10.674, 20.48], [-14.068, 10.669, 18.049], [-14.067, 13.018, 21.743], [-14.067, 13.004, 16.714], [-0.001, -0.003, 13.879], [-1.249, 2.71, 13.899], [-2.968, 0.28, 13.89], [-4.692, -2.175, 13.899], [-6.404, -4.609, 13.902], [-2.508, 5.414, 13.903], [-4.221, 2.988, 13.902], [-5.932, 0.544, 13.898], [-7.664, -1.892, 13.895], [-3.757, 8.126, 13.896], [-5.464, 5.681, 13.903], [-7.188, 3.242, 13.903], [-8.913, 0.809, 13.893], [-8.753, 2.527, 11.608], [-7.971, -5.324, 11.608], [-1.563, -0.722, 11.608], [-5.314, 7.4, 11.608], [-7.034, 4.963, 11.608], [-1.094, 4.422, 11.608], [-2.813, 1.985, 11.608], [-4.533, -0.451, 11.608], [-6.252, -2.888, 11.608], [-2.344, 7.129, 11.608], [-4.064, 4.692, 11.608], [-5.783, 2.256, 11.608], [-7.502, -0.18, 11.608], [-7.346, 1.534, 9.303], [-8.597, 4.241, 9.303], [-2.188, 8.844, 9.303], [-3.908, 6.407, 9.303], [-5.627, 3.971, 9.303], [-7.815, -3.61, 9.303], [-1.407, 0.993, 9.303], [-3.126, -1.444, 9.303], [-4.845, -3.88, 9.303], [-9.066, -0.902, 9.303], [-2.657, 3.7, 9.303], [-4.376, 1.263, 9.303], [-6.096, -1.173, 9.303], [-5.94, 0.541, 7.0], [-7.19, 3.249, 7.0], [-8.909, 0.812, 7.0], [-2.501, 5.414, 7.0], [-4.22, 2.978, 7.0], [-6.408, -4.602, 7.0], [0.0, 0.0, 7.0], [-3.751, 8.122, 7.0], [-5.471, 5.685, 7.0], [-7.659, -1.895, 7.0], [-1.25, 2.707, 7.0], [-2.97, 0.271, 7.0], [-4.689, -2.166, 7.0]]}, "structure_after_dft": {"cell_A": [[-2.032, 10.558, 0.0], [-8.128, -7.039, 0.0], [0.0, 0.0, 28.743]], "symbols": ["Ga", "Ga", "Te", "Te", "Ga", "Ga", "Te", "Te", "Ga", "Ga", "Te", "Te", "Ga", "Ga", "Te", "Te", "Ga", "Ga", "Te", "Te", "Ga", "Ga", "Te", "Te", "Ga", "Ga", "Te", "Te", "Ag", "Ag", "Ag", "Ag", "Ag", "Ag", "Ag", "Ag", "Ag", "Ag", "Ag", "Ag", "Ag", "Ag", "Ag", "Ag", "Ag", "Ag", "Ag", "Ag", "Ag", "Ag", "Ag", "Ag", "Ag", "Ag", "Ag", "Ag", "Ag", "Ag", "Ag", "Ag", "Ag", "Ag", "Ag", "Ag", "Ag", "Ag", "Ag", "Ag", "Ag", "Ag", "Ag", "Ag", "Ag", "Ag", "Ag", "Ag", "Ag", "Ag", "Ag", "Ag"], "positions_A": [[-16.106, 0.115, 20.376], [-16.122, 0.129, 17.929], [-16.103, 2.456, 21.645], [-16.099, 2.454, 16.562], [-18.128, 3.626, 20.37], [-18.108, 3.623, 17.922], [-18.149, 5.967, 21.645], [-18.124, 5.982, 16.63], [-14.072, 3.619, 20.374], [-14.081, 3.598, 17.928], [-14.068, 5.963, 21.649], [-14.075, 5.982, 16.698], [-16.108, 7.147, 20.414], [-16.111, 7.14, 17.984], [-16.106, 9.505, 21.65], [-16.094, 9.486, 16.702], [-10.008, 3.629, 20.363], [-10.009, 3.633, 17.915], [-9.996, 5.966, 21.646], [-10.012, 5.976, 16.6], [-12.032, 7.14, 20.397], [-12.024, 7.148, 17.96], [-12.027, 9.492, 21.646], [-12.047, 9.489, 16.666], [-14.063, 10.673, 20.399], [-14.064, 10.68, 17.964], [-14.067, 13.024, 21.646], [-14.069, 13.007, 16.603], [0.001, -0.003, 13.892], [-1.261, 2.707, 13.905], [-2.972, 0.28, 13.902], [-4.679, -2.172, 13.9], [-6.396, -4.606, 13.905], [-2.508, 5.407, 13.905], [-4.223, 2.985, 13.907], [-5.936, 0.551, 13.9], [-7.662, -1.898, 13.896], [-3.752, 8.112, 13.904], [-5.464, 5.682, 13.906], [-7.181, 3.255, 13.907], [-8.914, 0.807, 13.901], [-8.753, 2.527, 11.637], [-7.971, -5.324, 11.637], [-1.563, -0.722, 11.637], [-5.314, 7.4, 11.637], [-7.034, 4.963, 11.637], [-1.094, 4.422, 11.637], [-2.813, 1.985, 11.637], [-4.533, -0.451, 11.637], [-6.252, -2.888, 11.637], [-2.344, 7.129, 11.637], [-4.064, 4.692, 11.637], [-5.783, 2.256, 11.637], [-7.502, -0.18, 11.637], [-7.346, 1.534, 9.366], [-8.597, 4.241, 9.366], [-2.188, 8.844, 9.366], [-3.908, 6.407, 9.366], [-5.627, 3.971, 9.366], [-7.815, -3.61, 9.366], [-1.407, 0.993, 9.366], [-3.126, -1.444, 9.366], [-4.845, -3.88, 9.366], [-9.066, -0.902, 9.366], [-2.657, 3.7, 9.366], [-4.376, 1.263, 9.366], [-6.096, -1.173, 9.366], [-5.94, 0.541, 7.101], [-7.19, 3.249, 7.101], [-8.909, 0.812, 7.101], [-2.501, 5.414, 7.101], [-4.22, 2.978, 7.101], [-6.408, -4.602, 7.101], [0.0, 0.0, 7.101], [-3.751, 8.122, 7.101], [-5.471, 5.685, 7.101], [-7.659, -1.895, 7.101], [-1.25, 2.707, 7.101], [-2.97, 0.271, 7.101], [-4.689, -2.166, 7.101]]}}, {"contact_thickness": "5 planes", "contact_strains": [0.0346, 0.0346], "area_A2": 100.12, "weight": 0.5, "values": {"electron_barrier_eV": 0.467, "hole_barrier_eV": 1.656, "work_function_of_slab_underside_eV": 4.394, "vacuum_level_change_on_adding_sheet_eV": -0.405, "rigid_work_of_separation_J_per_m2": 0.621, "spacing_between_outer_planes_A": 2.768}, "largest_force_eV_per_A": 0.009, "structure_from_learned_potential": {"cell_A": [[-2.032, 10.558, 0.0], [-8.128, -7.039, 0.0], [0.0, 0.0, 31.065]], "symbols": ["Ga", "Ga", "Te", "Te", "Ga", "Ga", "Te", "Te", "Ga", "Ga", "Te", "Te", "Ga", "Ga", "Te", "Te", "Ga", "Ga", "Te", "Te", "Ga", "Ga", "Te", "Te", "Ga", "Ga", "Te", "Te", "Ag", "Ag", "Ag", "Ag", "Ag", "Ag", "Ag", "Ag", "Ag", "Ag", "Ag", "Ag", "Ag", "Ag", "Ag", "Ag", "Ag", "Ag", "Ag", "Ag", "Ag", "Ag", "Ag", "Ag", "Ag", "Ag", "Ag", "Ag", "Ag", "Ag", "Ag", "Ag", "Ag", "Ag", "Ag", "Ag", "Ag", "Ag", "Ag", "Ag", "Ag", "Ag", "Ag", "Ag", "Ag", "Ag", "Ag", "Ag", "Ag", "Ag", "Ag", "Ag", "Ag", "Ag", "Ag", "Ag", "Ag", "Ag", "Ag", "Ag", "Ag", "Ag", "Ag", "Ag", "Ag"], "positions_A": [[-16.11, 0.116, 22.794], [-16.119, 0.118, 20.355], [-16.105, 2.46, 24.063], [-16.102, 2.449, 19.013], [-18.132, 3.632, 22.787], [-18.123, 3.623, 20.346], [-18.144, 5.974, 24.063], [-18.128, 5.976, 19.046], [-14.071, 3.624, 22.791], [-14.079, 3.606, 20.353], [-14.069, 5.972, 24.058], [-14.072, 5.976, 19.088], [-16.109, 7.147, 22.808], [-16.109, 7.137, 20.382], [-16.106, 9.5, 24.06], [-16.099, 9.484, 19.093], [-10.009, 3.632, 22.786], [-10.01, 3.629, 20.345], [-10.004, 5.972, 24.065], [-10.008, 5.974, 19.033], [-12.032, 7.149, 22.802], [-12.031, 7.147, 20.37], [-12.035, 9.497, 24.06], [-12.048, 9.488, 19.067], [-14.07, 10.676, 22.805], [-14.071, 10.669, 20.375], [-14.069, 13.022, 24.065], [-14.07, 13.003, 19.038], [-0.0, -0.003, 16.201], [-1.249, 2.711, 16.221], [-2.969, 0.28, 16.212], [-4.691, -2.175, 16.219], [-6.404, -4.61, 16.222], [-2.509, 5.414, 16.226], [-4.221, 2.988, 16.227], [-5.933, 0.545, 16.218], [-7.664, -1.892, 16.215], [-3.757, 8.125, 16.217], [-5.465, 5.681, 16.228], [-7.188, 3.241, 16.225], [-8.913, 0.809, 16.215], [-8.753, 2.527, 13.925], [-7.971, -5.324, 13.925], [-1.563, -0.722, 13.925], [-5.314, 7.4, 13.925], [-7.034, 4.963, 13.925], [-1.094, 4.422, 13.925], [-2.813, 1.985, 13.925], [-4.533, -0.451, 13.925], [-6.252, -2.888, 13.925], [-2.344, 7.129, 13.925], [-4.064, 4.692, 13.925], [-5.783, 2.256, 13.925], [-7.502, -0.18, 13.925], [-7.346, 1.534, 11.617], [-8.597, 4.241, 11.617], [-2.188, 8.844, 11.617], [-3.908, 6.407, 11.617], [-5.627, 3.971, 11.617], [-7.815, -3.61, 11.617], [-1.407, 0.993, 11.617], [-3.126, -1.444, 11.617], [-4.845, -3.88, 11.617], [-9.066, -0.902, 11.617], [-2.657, 3.7, 11.617], [-4.376, 1.263, 11.617], [-6.096, -1.173, 11.617], [-5.94, 0.541, 9.303], [-7.19, 3.249, 9.303], [-8.909, 0.812, 9.303], [-2.501, 5.414, 9.303], [-4.22, 2.978, 9.303], [-6.408, -4.602, 9.303], [0.0, 0.0, 9.303], [-3.751, 8.122, 9.303], [-5.471, 5.685, 9.303], [-7.659, -1.895, 9.303], [-1.25, 2.707, 9.303], [-2.97, 0.271, 9.303], [-4.689, -2.166, 9.303], [-4.533, -0.451, 7.0], [-5.783, 2.256, 7.0], [-7.502, -0.18, 7.0], [-1.094, 4.422, 7.0], [-2.813, 1.985, 7.0], [-7.034, 4.963, 7.0], [-8.753, 2.527, 7.0], [-2.344, 7.129, 7.0], [-4.064, 4.692, 7.0], [-6.252, -2.888, 7.0], [-7.971, -5.324, 7.0], [-1.563, -0.722, 7.0], [-5.314, 7.4, 7.0]]}, "structure_after_dft": {"cell_A": [[-2.032, 10.558, 0.0], [-8.128, -7.039, 0.0], [0.0, 0.0, 31.065]], "symbols": ["Ga", "Ga", "Te", "Te", "Ga", "Ga", "Te", "Te", "Ga", "Ga", "Te", "Te", "Ga", "Ga", "Te", "Te", "Ga", "Ga", "Te", "Te", "Ga", "Ga", "Te", "Te", "Ga", "Ga", "Te", "Te", "Ag", "Ag", "Ag", "Ag", "Ag", "Ag", "Ag", "Ag", "Ag", "Ag", "Ag", "Ag", "Ag", "Ag", "Ag", "Ag", "Ag", "Ag", "Ag", "Ag", "Ag", "Ag", "Ag", "Ag", "Ag", "Ag", "Ag", "Ag", "Ag", "Ag", "Ag", "Ag", "Ag", "Ag", "Ag", "Ag", "Ag", "Ag", "Ag", "Ag", "Ag", "Ag", "Ag", "Ag", "Ag", "Ag", "Ag", "Ag", "Ag", "Ag", "Ag", "Ag", "Ag", "Ag", "Ag", "Ag", "Ag", "Ag", "Ag", "Ag", "Ag", "Ag", "Ag", "Ag", "Ag"], "positions_A": [[-16.109, 0.115, 22.713], [-16.125, 0.127, 20.264], [-16.106, 2.456, 23.981], [-16.102, 2.454, 18.901], [-18.131, 3.627, 22.708], [-18.112, 3.625, 20.258], [-18.15, 5.968, 23.981], [-18.128, 5.984, 18.963], [-14.075, 3.62, 22.711], [-14.083, 3.6, 20.262], [-14.072, 5.965, 23.983], [-14.078, 5.982, 19.027], [-16.111, 7.147, 22.746], [-16.113, 7.141, 20.314], [-16.108, 9.504, 23.984], [-16.097, 9.487, 19.03], [-10.011, 3.629, 22.702], [-10.013, 3.634, 20.252], [-10.001, 5.968, 23.982], [-10.016, 5.975, 18.936], [-12.035, 7.141, 22.732], [-12.028, 7.148, 20.293], [-12.032, 9.493, 23.981], [-12.049, 9.49, 18.997], [-14.067, 10.674, 22.733], [-14.067, 10.68, 20.295], [-14.07, 13.022, 23.982], [-14.071, 13.007, 18.938], [0.0, -0.003, 16.188], [-1.257, 2.708, 16.206], [-2.97, 0.28, 16.2], [-4.682, -2.171, 16.199], [-6.399, -4.608, 16.204], [-2.509, 5.41, 16.208], [-4.221, 2.984, 16.211], [-5.936, 0.55, 16.2], [-7.662, -1.898, 16.194], [-3.755, 8.115, 16.205], [-5.467, 5.681, 16.21], [-7.183, 3.251, 16.209], [-8.915, 0.808, 16.199], [-8.753, 2.527, 13.928], [-7.971, -5.324, 13.928], [-1.563, -0.722, 13.928], [-5.314, 7.4, 13.928], [-7.034, 4.963, 13.928], [-1.094, 4.422, 13.928], [-2.813, 1.985, 13.928], [-4.533, -0.451, 13.928], [-6.252, -2.888, 13.928], [-2.344, 7.129, 13.928], [-4.064, 4.692, 13.928], [-5.783, 2.256, 13.928], [-7.502, -0.18, 13.928], [-7.346, 1.534, 11.649], [-8.597, 4.241, 11.649], [-2.188, 8.844, 11.649], [-3.908, 6.407, 11.649], [-5.627, 3.971, 11.649], [-7.815, -3.61, 11.649], [-1.407, 0.993, 11.649], [-3.126, -1.444, 11.649], [-4.845, -3.88, 11.649], [-9.066, -0.902, 11.649], [-2.657, 3.7, 11.649], [-4.376, 1.263, 11.649], [-6.096, -1.173, 11.649], [-5.94, 0.541, 9.366], [-7.19, 3.249, 9.366], [-8.909, 0.812, 9.366], [-2.501, 5.414, 9.366], [-4.22, 2.978, 9.366], [-6.408, -4.602, 9.366], [0.0, 0.0, 9.366], [-3.751, 8.122, 9.366], [-5.471, 5.685, 9.366], [-7.659, -1.895, 9.366], [-1.25, 2.707, 9.366], [-2.97, 0.271, 9.366], [-4.689, -2.166, 9.366], [-4.533, -0.451, 7.093], [-5.783, 2.256, 7.093], [-7.502, -0.18, 7.093], [-1.094, 4.422, 7.093], [-2.813, 1.985, 7.093], [-7.034, 4.963, 7.093], [-8.753, 2.527, 7.093], [-2.344, 7.129, 7.093], [-4.064, 4.692, 7.093], [-6.252, -2.888, 7.093], [-7.971, -5.324, 7.093], [-1.563, -0.722, 7.093], [-5.314, 7.4, 7.093]]}}], "notes_on_the_results": {"notes": ["some of the sheet's atoms lie about a bond's length from the contact's, so mixed states may lie in its gap"]}, "run_times": ["starting structure from the learned potential PET-MAD, 2 runs (80 to 93 atoms): 22 to 26 s each on 16 vCPUs (AMD EPYC).", "r²SCAN+rVV10 relaxation in our DFT code, 2 runs (80 to 93 atoms): 932 to 1,266 s each on 16 vCPUs (Intel Xeon).", "r²SCAN+rVV10 single point in our DFT code, 2 runs (80 to 93 atoms): 223 to 269 s each on 60 vCPUs (AMD EPYC, Intel Xeon).", "r²SCAN+rVV10 single points on the whole and its two parts in our DFT code, 2 runs (80 to 93 atoms): 163 to 215 s each on 16 vCPUs (AMD EPYC).", "single point in r²SCAN+rVV10, in our DFT code, 2 runs (52 to 65 atoms): 82 to 96 s each on 16 vCPUs (AMD EPYC)."]}